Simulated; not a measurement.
{"formula": "Pu3N2Te2", "space_group": "C2/m", "property": "a calculation that gave no result", "of": {"calculation": "relaxation and ground state"}, "method": {"name": "r²SCAN", "program": "dft"}, "structure": {"left_out_as_possibly_compressed": true, "relaxed_in": null, "starting_structure": "a calculated one from the Alexandria database"}, "notes_on_the_results": {"notes": ["The electrons settled in another state when the bands were calculated."]}, "run_times": {"relaxation_and_ground_state": ["The learned potential PET-OMat, first guess at the structure, which DFT may not use (7 atoms): 10 s on 4 vCPUs (AMD EPYC).", "r²SCAN single point, 8 runs (7 atoms, spin-polarised): from 2.2 min (240 k-points, light settings) to 5.0 min (225 k-points, light settings) on 4 vCPUs (Intel Xeon), summing to 25 min.", "r²SCAN single point, 17 runs (spin-polarised): from 69 s (14 atoms, 120 k-points) to 5.5 min (14 atoms, 120 k-points, light settings) on 16 vCPUs (Intel Xeon), summing to 45 min.", "r²SCAN relaxation, 9 runs (spin-polarised): from 4.3 min (14 atoms, 120 k-points, 9 steps) to 30 min (7 atoms, 640 k-points, 9 steps) on 16 vCPUs (Intel Xeon), summing to 94 min.", "r²SCAN single point with band energies, 5 runs (7 atoms, 640 k-points, bands at 429 k-points, spin-polarised): 2.2 to 10 min each on 16 vCPUs (Intel Xeon), summing to 25 min.", "Together these used 45 vCPU-hours."]}}